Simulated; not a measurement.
{"formula": "SrRuO3", "space_group": "Cm", "property": "effective masses", "method": {"name": "r²SCAN without spin–orbit coupling or phonons, as the bare bands' conductivity masses, averaged over each edge's carriers at 300 K", "program": "The DFT code and BoltzTraP2 26.3.1", "known_error": "We have no test on magnets or on bands as narrow as its electrons', whose masses depend strongly on the functional, and whose real carriers often hop as small polarons."}, "notes": ["A carrier's mass is the harmonic mean over directions.", "The distance to the next band is the least at one k-point, among the states within 0.1 eV of the edge.", "The moments are held in their order, which a real crystal may have lost at 300 K. Another order, even of nearly the same energy, can halve or double a heavy mass.", "The remaining notes are on the crystal's structure and ground state.", "r²SCAN can choose the wrong magnetic order, or give one to a crystal that really has none."], "caution": "Some of these results are doubtful; see the notes after them.", "structure": {"cell": {"a": 9.698, "b": 5.607, "c": 7.668, "beta": 113.41}, "sites": [["Sr", "2a", 0, 0, 0], ["Sr", "2a", 0.1979, 0, 0.6389], ["Sr", "2a", 0.42, 0, 0.2804], ["Ru", "2a", 0.5797, 0, 0.7977], ["Ru", "2a", 0.7222, 0, 0.1471], ["Ru", "2a", 0.8164, 0, 0.4994], ["O", "2a", 0.5025, 0, 0.004], ["O", "2a", 0.6497, 0, 0.5942], ["O", "2a", 0.9411, 0, 0.3426], ["O", "4b", 0.1999, 0.2475, 0.3148], ["O", "4b", 0.2358, 0.2629, 0.9587], ["O", "4b", 0.4316, 0.2573, 0.6811]], "relaxed_in": "r²SCAN", "starting_structure": "a calculated one from the Open Quantum Materials Database"}, "values": {"electron_mass_mₑ": 10, "electron_masses_by_direction_mₑ": {"along b": 7.3, "at 6° from the normal to the ab plane": 8.3, "at 6° from a": 28}, "electron_density_of_states_mass_mₑ": 13, "effective_density_of_conduction_states_at_300_K_per_cm3": 1.1e+21, "distance_to_the_next_conduction_band_of_its_spin_eV": 0.0, "hole_mass_mₑ": 2.0, "hole_masses_by_direction_mₑ": {"along b": 0.95, "at 11° from the normal to the ab plane": 3.6, "at 11° from a": 5.1}, "hole_density_of_states_mass_mₑ": 2.1, "effective_density_of_valence_states_at_300_K_per_cm3": 7.7e+19, "distance_to_the_next_valence_band_of_its_spin_eV": 0.25}, "ground_state": {"method": "r²SCAN", "program": "dft", "energy_above_hull_meV_per_atom": 51, "magnetic_order": "antiferromagnetic"}, "notes_on_the_results": {"notes": ["The gap of these bands, 0.12 eV, is well under HSE06's, 1.17, but HSE06 can overstate the gaps of such compounds, so either may be the nearer.", "The real crystal may be a metal, without these band edges.", "The magnetic cell is twice as large as the crystal's primitive cell. That folds the bands, so the next band can be the same one, brought from another wavevector.", "The remaining notes are on the crystal's structure and ground state.", "The crystal's relaxation began in space group R-3m with 15 atoms in the primitive cell, and didn't keep that symmetry.", "The crystal lies 51 meV per atom above another structure of this formula, one from the Materials Project in space group Pnma.", "Against the structure on which the magnetic orders were first compared, the lowest one's relaxation strains the crystal by up to 2.0% and shifts atoms by up to 0.52 Å.", "Without a U, the gap in r²SCAN of a compound with moments on an open d shell can be several times too narrow.", "The ground state leaves out spin–orbit coupling, which is strong on Ru, and can change or remove the moments, and with them the order and any gap."]}, "run_times": {"this_property": ["r²SCAN single point with band energies, 5 runs (30 atoms, 250 k-points, spin-polarised): from 2.2 min (bands at 48 k-points) to 3.8 min (bands at 292 k-points) on 16 vCPUs (AMD EPYC), summing to 15 min.", "BoltzTraP2, band interpolation and Boltzmann transport (30 atoms, 14 bands, 560 irreducible k-points): 7 s on 4 vCPUs (AMD EPYC).", "Together these used 4.1 vCPU-hours."]}}